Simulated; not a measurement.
{"series": "One layer on H-MoSeTe (Se–Mo–Te from the bottom), antiparallel, on a common lattice", "what_changes": "the upper layer", "about": "These values are gathered from the members' own records, and the series may have further members that aren't given here. A pair of members is compared in the methods that have both. The methods disagree on it if two put it in opposite orders, each by more than any stated margin, and it's otherwise too close to tell if one is within that margin. Signs are counted likewise. A percentage is null where the mean size is within the margin. Agreement between methods doesn't show that they're right.", "quantities": [{"quantity": "the barrier to sliding out of the lower hollow, in meV per cell"}, {"quantity": "the binding energy, in meV/Å²"}, {"quantity": "the spacing in the lower hollow, in Å", "methods_and_checks": ["Plane-wave PAW DFT in VASP, for free-standing layers with static nuclei, each in its method's own structure. Any values in HSE06 or the RPA are instead single points on the r²SCAN+rVV10 structures. Each layer's type of structure is assumed, and it may never have been made in that form. r²SCAN+rVV10's steps are 10% off measured ones in bilayers and 20% in thicker stacks, for BN and dichalcogenides. It puts MoS₂'s above those of WS₂, MoSe₂ and WSe₂, where the one study of all four puts it lowest. Barriers, binding energies and gaps weren't checked against measurements, and the one wall's width that was is 51% too large. "], "members": [{"member": "H-MoSeTe (Se–Mo–Te from the bottom)", "r²SCAN+rVV10": 3.387, "LDA": 3.154}, {"member": "H-MoSeTe (Te–Mo–Se from the bottom)", "r²SCAN+rVV10": 3.587, "LDA": 3.339}], "agreement": {"margin": 0.005, "all methods": {"on_each_member's_sign": {"agree": 2, "disagree": 0}, "on_each_pair's_order": {"agree": 1, "disagree": 0}}, "LDA against r²SCAN+rVV10": {"on_each_member's_sign": {"agree": 2, "disagree": 0}, "on_each_pair's_order": {"agree": 1, "disagree": 0}, "mean_difference": -0.241, "mean_absolute_difference_as_percent_of_the_mean_size": 6.9, "mean_absolute_difference_in_changes_between_members_as_percent_of_their_mean_size": 7.5}}}, {"quantity": "the gap in the hollow that is lower in r²SCAN+rVV10, in eV", "methods_and_checks": ["Plane-wave PAW DFT in VASP, for free-standing layers with static nuclei, each in its method's own structure. Any values in HSE06 or the RPA are instead single points on the r²SCAN+rVV10 structures. Each layer's type of structure is assumed, and it may never have been made in that form. r²SCAN+rVV10's steps are 10% off measured ones in bilayers and 20% in thicker stacks, for BN and dichalcogenides. It puts MoS₂'s above those of WS₂, MoSe₂ and WSe₂, where the one study of all four puts it lowest. Barriers, binding energies and gaps weren't checked against measurements, and the one wall's width that was is 51% too large. "], "members": [{"member": "H-MoSeTe (Se–Mo–Te from the bottom)", "r²SCAN+rVV10": 0.747, "LDA": 0.777, "HSE06": 1.027}, {"member": "H-MoSeTe (Te–Mo–Se from the bottom)", "r²SCAN+rVV10": 1.249, "LDA": 1.067, "HSE06": 1.557}], "agreement": {"margin": 0.02, "all methods": {"on_each_member's_sign": {"agree": 2, "disagree": 0}, "on_each_pair's_order": {"agree": 1, "disagree": 0}}, "LDA against r²SCAN+rVV10": {"on_each_member's_sign": {"agree": 2, "disagree": 0}, "on_each_pair's_order": {"agree": 1, "disagree": 0}, "mean_difference": -0.076, "mean_absolute_difference_as_percent_of_the_mean_size": 10.6, "mean_absolute_difference_in_changes_between_members_as_percent_of_their_mean_size": 42.2}, "HSE06 against r²SCAN+rVV10": {"on_each_member's_sign": {"agree": 2, "disagree": 0}, "on_each_pair's_order": {"agree": 1, "disagree": 0}, "mean_difference": 0.294, "mean_absolute_difference_as_percent_of_the_mean_size": 29.5, "mean_absolute_difference_in_changes_between_members_as_percent_of_their_mean_size": 5.6}}}]}